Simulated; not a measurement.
{"formula": "CaYAu2", "space_group": "P4/mmm", "property": "relaxed structure and formation energy", "method": {"name": "r²SCAN", "program": "our DFT code", "known_error": "On alloys and other crystals with few anions or none in our tests, it missed measured formation enthalpies by 0.05 eV per atom and volumes by 1.5% on average. Its competing phases and elements may have used any of our builds. Put on one zero, their energies agreed within 0.13 meV per atom in nine of ten, but about one magnetic run in fifty ended in another state."}, "notes": ["A learned potential took the relaxation's first steps, and DFT finished it. No distortion of lower symmetry was looked for, except any that an order of spins or orbitals brings, so the crystal may be unstable against one.", "The values with spin–orbit coupling rest on a further run, with no atom moved. All the others leave it out. In our tests on six compounds, our DFT code and VASP differed by 0.01 eV per atom on average in the coupling's effect on the formation energy.", "The hull is built from a list of measured and predicted phases of these elements, in the same method. Most of those were relaxed by a learned potential and then loosely by DFT, which in a few left the potential's cell as it was.", "In our tests the cohesive energies of 22 transition metals missed by 0.4 eV per atom on average, and a compound carries its elements' errors in proportion.", "The states at the Fermi level are averaged over about 0.1 eV.", "The formation energy is relative to fcc Ca, hcp Y (ferromagnetic in r²SCAN, unlike the real metal; the moments lower that metal by about 40 meV per Y atom) and fcc Au."], "values": {"formation_energy_eV_per_atom": -0.868, "energy_above_hull_meV_per_atom": 37, "cohesive_energy_eV_per_atom": 4.13, "band_gap_eV": 0.0, "states_at_fermi_level_per_eV_per_atom": 0.63, "unenhanced_sommerfeld_coefficient_mJ_per_K2_per_mol_of_atoms": 1.48, "density_g_per_cm3": 9.42, "volume_Å3_per_atom": 23.04, "magnetic_order": "none", "formation_energy_with_spin_orbit_eV_per_atom": -0.889, "band_gap_with_spin_orbit_eV": 0.0, "states_at_fermi_level_with_spin_orbit_per_eV_per_atom": 0.54, "dimensions_of_bonding": 3, "is_polar": false, "nearest_neighbours_Å": {"Ca–Au": 3.11, "Y–Au": 3.11}, "neighbours": {"Ca": "8 Au at 3.11 Å, 2 Ca at 3.54 Å and 4 Y at 3.61 Å", "Y": "8 Au at 3.11 Å, 2 Y at 3.54 Å and 4 Ca at 3.61 Å", "Au": "4 Ca at 3.11 Å, 4 Y at 3.11 Å and 6 Au (2 at 3.54 and 4 at 3.61 Å)"}, "lowest_mixture_of_other_formulas": [{"formula": "YAu", "space_group": "Cmcm", "share_of_atoms": 0.5, "formation_energy_eV_per_atom": -0.957, "structure_is_from": "the Materials Project"}, {"formula": "CaAu", "space_group": "P2_1/m", "share_of_atoms": 0.5, "formation_energy_eV_per_atom": -0.853, "structure_is_by_analogy": true}], "energy_above_that_mixture_meV_per_atom": 37}, "structure": {"cell": {"a": 5.103, "c": 3.539}, "sites": [["Ca", "1a", 0, 0, 0], ["Y", "1c", 0.5, 0.5, 0], ["Au", "2e", 0, 0.5, 0.5]], "relaxed_in": "r²SCAN", "before_relaxation": {"source": "a calculated one from the Alexandria database", "space_group": "P4/mmm", "cell": {"a": 5.122, "c": 3.595}, "sites": [["Ca", "1a", 0, 0, 0], ["Y", "1c", 0.5, 0.5, 0], ["Au", "2e", 0, 0.5, 0.5]]}}, "notes_on_the_results": {"notes": ["Another structure of this formula, one from Alexandria in space group P4/mmm too but with its atoms arranged differently, lies 6 meV per atom below the crystal. That structure has a formation energy of −0.874 eV per atom and 23.4 Å³ per atom, and is listed with 4 atoms in its primitive cell. On its own mesh of k-points, that structure's gap is zero in r²SCAN.", "No lower state came from starting with parallel or opposed spins."]}, "run_times": {"relaxation_and_ground_state": ["The learned potential PET-MAD, first guess at the structure, which DFT may not use (4 atoms): 11 s on 4 vCPUs (AMD EPYC).", "Our DFT code, r²SCAN single point, 12 runs: from 5 s (4 atoms, 350 k-points, light settings) to 29 s (8 atoms, 180 k-points, spin-polarised, light settings) on 4 vCPUs (Intel Xeon), summing to 3.1 min.", "Our DFT code, r²SCAN relaxation (4 atoms, 400 k-points, 6 steps): 13 s on 4 vCPUs (Intel Xeon).", "Our DFT code, r²SCAN relaxation (4 atoms, 2,106 k-points, 5 steps): 7 s on 16 vCPUs (AMD EPYC).", "Our DFT code, r²SCAN single point with band energies (4 atoms, 448 k-points, bands at 228 k-points): 24 s on 4 vCPUs (Intel Xeon).", "Our DFT code, r²SCAN single point with density of states (4 atoms, 1,936 k-points): 22 s on 4 vCPUs (Intel Xeon).", "Our DFT code, r²SCAN+SOC single point with density of states (4 atoms, 1,936 k-points): 37 s on 16 vCPUs (Intel Xeon).", "Together these used 29 vCPU-minutes."]}}